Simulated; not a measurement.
{"formula": "GeSe2", "space_group": "P2_1/c", "property": "surface energy and band edges", "of": {"face": "(0 0 1)", "termination": "3 Se, with 2 Se at 0.24 Å beneath it as cut"}, "method": {"name": "r²SCAN+rVV10 on a slab, with HSE06 for the band edges that are marked so", "program": "dft", "known_error": "In our tests on ten faces, ionisation energies were on average 0.4 eV off in HSE06 and 0.8 in r²SCAN, and up to 1.1 and 1.7 too low (MgO), and seven faces' affinities 0.3 and 0.4 eV off on average, and up to 0.9 and 1.2; the surface energy is untested."}, "notes": ["Layers, chains or molecules can stay where the learned potential left them, with forces under the limit, so the outer atoms' moves are unsure.", "The cut breaks no bond between nearest neighbours.", "The slab is bare and stoichiometric. A learned potential (PET-OMat) chose its cut and starting positions, from which r²SCAN+rVV10 relaxed it, with its middle held. A reconstruction may have been missed.", "The remaining notes are on the crystal's structure and ground state.", "A real form can lie above another if it is made at high pressure or temperature. DFT can also misrank two forms, as r²SCAN puts rutile above anatase, and hcp Co above bcc.", "The gap in r²SCAN+rVV10 is typically 20 to 30% too narrow, by our tests."], "caution": "The crystal's structure or ground state is in some doubt; see the notes after the results.", "structure": {"cell": {"a": 7.035, "b": 16.937, "c": 11.844, "beta": 90.84}, "sites": [["Ge", "4e", 0.1708, 0.1492, 0.2772], ["Ge", "4e", 0.1592, 0.5005, 0.2994], ["Ge", "4e", 0.342, 0.1537, 0.7216], ["Ge", "4e", 0.326, 0.6903, 0.2269], ["Se", "4e", 0.0824, 0.6605, 0.0948], ["Se", "4e", 0.1585, 0.2449, 0.1334], ["Se", "4e", 0.174, 0.0223, 0.1927], ["Se", "4e", 0.2296, 0.116, 0.9019], ["Se", "4e", 0.2774, 0.0358, 0.6195], ["Se", "4e", 0.326, 0.6775, 0.791], ["Se", "4e", 0.3278, 0.6071, 0.3863], ["Se", "4e", 0.4259, 0.1705, 0.4034]], "relaxed_in": "r²SCAN+rVV10", "starting_structure": "a calculated one from the Materials Project", "slab": {"atoms": 96, "thickness_A": 23.7, "surface_cell": {"a": 7.03, "b": 16.94, "gamma": 90.0}}}, "values": {"surface_energy_J_per_m2": 0.11, "cleavage_energy_meV_per_A2": 13.6, "ionisation_energy_eV": 6.0, "electron_affinity_eV": 4.15, "ionisation_energy_hse06_eV": 6.3, "electron_affinity_hse06_eV": 3.86, "gap_at_face_eV": 1.85, "tensile_surface_stress_averaged_over_directions_N_per_m": 0.0, "outer_atoms_move_out_from_slab_middle_A": {"Se": -0.01}}, "ground_state": {"method": "r²SCAN+rVV10", "program": "dft", "energy_above_hull_meV_per_atom": 9, "magnetic_order": "none"}, "notes_on_the_results": {"notes": ["The remaining notes are on the crystal's structure and ground state.", "The crystal lies 9 meV per atom above another structure of this formula, one from the Materials Project in space group I-42d, whose strongest bonds, judged by their lengths, form a three-dimensional network."]}, "run_times": {"this_property": ["The learned potential PET-OMat, first guess at the structure, which DFT may not use (48 atoms): 10 s on 4 vCPUs (Intel Xeon).", "The learned potential PET-OMat, screening and relaxations of candidate slabs, 4 runs: from 2.2 min (at most 128 atoms, 1 face) to 8.9 min (at most 128 atoms, 11 faces) on 16 vCPUs, summing to 18 min.", "r²SCAN+rVV10 relaxation in a fixed cell, 6 runs (3 k-points, cell with vacuum): from 42 s (48 atoms, 7 steps) to 5.6 min (144 atoms, 7 steps) on 16 vCPUs (AMD EPYC), summing to 17 min.", "r²SCAN+rVV10 single point, 12 runs: from 13 s (48 atoms, 9 k-points) to 2.1 min (144 atoms, 3 k-points, cell with vacuum) on 16 vCPUs (AMD EPYC), summing to 11 min.", "r²SCAN+rVV10 single point with band energies, 5 runs: from 16 s (48 atoms, 6 k-points, bands at 1 k-point) to 6.2 min (144 atoms, 3 k-points, bands at 11 k-points, cell with vacuum) on 16 vCPUs (AMD EPYC), summing to 15 min.", "HSE06 single point with band energies (48 atoms, 4 k-points, bands at 2 k-points): 80 s on 32 vCPUs (AMD EPYC).", "HSE06 single point (48 atoms, 2 k-points, cell with vacuum): 15 min on 16 vCPUs (AMD EPYC).", "HSE06 single point (96 atoms, 2 k-points, cell with vacuum): 3.6 h on 32 vCPUs (Intel Xeon).", "HSE06 single point, out of memory (96 atoms, 2 k-points, cell with vacuum): 91 s on 16 vCPUs (AMD EPYC).", "Together these used 136 vCPU-hours.", "These runs were for 3 cuts of its faces together."]}}